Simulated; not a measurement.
{"formula": "BaLa2Ti3O10", "space_group": "Cmcm", "property": "electronic permittivity and Born charges", "method": {"name": "HSE06 perturbation theory, with the ions held, on the structure from r²SCAN", "program": "dft", "known_error": "In our tests of HSE06 on 19 crystals without moments, the electronic permittivity was typically 2% from the measured one, and at worst 35% too low."}, "notes": ["The indices and the reflectance, at normal incidence, hold well below the gap and above the vibrations, and the polarisability is by Clausius and Mossotti's relation. A single permittivity is a mean over directions, and the single index and the reflectance follow from the mean electronic permittivity. The principal indices are listed lowest first, and the birefringence is their spread.", "Tensors have x along a and y in the plane of a and b, and a Born tensor is that of the atom at its site's listed position, with a row for each direction of the field. An element's sites are numbered in the structure's order.", "The structure's stability wasn't tested in HSE06.", "The remaining notes are on the crystal's structure and ground state.", "The gap in r²SCAN is typically 20 to 30% too narrow, by our tests."], "structure": {"cell": {"a": 3.914, "b": 28.37, "c": 7.679}, "sites": [["Ba", "4c", 0, 0.2589, 0.25], ["La", "4c", 0, 0.4266, 0.25], ["La", "4c", 0, 0.579, 0.25], ["Ti", "4a", 0, 0, 0], ["Ti", "8f", 0, 0.1473, 0.5039], ["O", "4b", 0, 0.5, 0], ["O", "4c", 0, 0.1456, 0.25], ["O", "4c", 0, 0.875, 0.25], ["O", "4c", 0, 0.9865, 0.25], ["O", "8f", 0, 0.0669, 0.0424], ["O", "8f", 0, 0.2081, 0.5433], ["O", "8f", 0, 0.367, 0.0064]], "relaxed_in": "r²SCAN", "starting_structure": "a calculated one from the Materials Project"}, "values": {"electronic_permittivity": 4.58, "refractive_index": 2.14, "principal_refractive_indices": [2.098, 2.151, 2.17], "birefringence": 0.072, "reflectance_below_the_gap": 0.132, "electronic_polarisability_Å3_per_formula_unit": 27.7, "electronic_permittivity_tensor": [[4.63, 0, 0], [0, 4.4, 0], [0, 0, 4.71]], "born_charges_e": [{"site": "Ba", "mean": 2.96, "tensor": [[2.49, 0, 0], [0, 3.4, 0], [0, 0, 2.98]]}, {"site": "La1", "mean": 4.07, "tensor": [[4.47, 0, 0], [0, 3.77, 0], [0, 0, 3.96]]}, {"site": "La2", "mean": 4.07, "tensor": [[4.41, 0, 0], [0, 3.27, 0], [0, 0, 4.53]]}, {"site": "Ti1", "mean": 5.96, "tensor": [[6.45, 0, 0], [0, 5.19, 0], [0, -0.09, 6.24]]}, {"site": "Ti2", "mean": 5.34, "tensor": [[5.3, 0, 0], [0, 5.02, 0.29], [0, 0.04, 5.7]]}, {"site": "O1", "mean": -2.97, "tensor": [[-5.21, 0, 0], [0, -1.69, 0.12], [0, 0.06, -2.0]]}, {"site": "O2", "mean": -2.84, "tensor": [[-1.75, 0, 0], [0, -1.7, 0], [0, 0, -5.07]]}, {"site": "O3", "mean": -2.83, "tensor": [[-2.43, 0, 0], [0, -1.86, 0], [0, 0, -4.21]]}, {"site": "O4", "mean": -3.0, "tensor": [[-2.24, 0, 0], [0, -1.78, 0], [0, 0, -4.98]]}, {"site": "O5", "mean": -2.82, "tensor": [[-2.54, 0, 0], [0, -3.52, -0.27], [0, -0.38, -2.39]]}, {"site": "O6", "mean": -2.44, "tensor": [[-1.47, 0, 0], [0, -4.05, -0.25], [0, -0.5, -1.81]]}, {"site": "O7", "mean": -2.79, "tensor": [[-4.39, 0, 0], [0, -1.75, 0.07], [0, -0.01, -2.22]]}]}, "ground_state": {"method": "r²SCAN", "program": "dft", "energy_above_hull_meV_per_atom": 0, "magnetic_order": "none"}, "notes_on_the_results": {"notes": ["The remaining notes are on the crystal's structure and ground state.", "The crystal's relaxation began in space group Cmc2_1 with 32 atoms in the primitive cell, and ended within 0.03 Å of the higher symmetry of space group Cmcm."]}, "run_times": {"this_property": ["HSE06 single point (32 atoms, 15 k-points): 68 s on 16 vCPUs (Intel Xeon).", "HSE06 DFPT permittivity and Born charges with their ground state (32 atoms, 15 k-points, further k-points of its own for the field's response): 2.8 min on 32 vCPUs (Intel Xeon).", "Together these used 1.8 vCPU-hours."]}}